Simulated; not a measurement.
{"formula": "TmCuSi", "space_group": "P6_3/mmc", "property": "Bader charges", "method": {"name": "r²SCAN, with Bader's analysis of the density", "program": "our DFT code", "known_error": "In our tests on ten compounds of lanthanides with 4f in the core, our DFT code's charge on the lanthanide was 0.03 to 0.08 e higher than VASP's, and no other element's differed by more."}, "notes": ["A Bader charge is not an oxidation state: in a salt it's usually smaller, and in an alloy it also counts how the atoms share the space.", "Our own script averages the atoms' charges, and gives any maximum of the density on a bond between two like atoms of a non-metal or metalloid to those atoms.", "Electrons between the atoms, as in an electride, count as an atom's unless the density has a maximum there.", "The remaining notes are on the crystal's structure and ground state.", "Tm is calculated as trivalent, with its 4f electrons held in the core, so their moment and levels are left out. Its PAW file is pslibrary's, regenerated with an added f projector that was set by agreement with VASP."], "values": {"mean_charges_e": {"Tm": 1.66, "Cu": -0.63, "Si": -1.03}, "mean_basin_volumes_Å3": {"Tm": 15.1, "Cu": 16.4, "Si": 21.7}}, "structure": {"cell": {"a": 4.075, "c": 7.395}, "sites": [["Tm", "2a", 0, 0, 0], ["Cu", "2c", "1/3", "2/3", 0.25], ["Si", "2d", "1/3", "2/3", 0.75]], "relaxed_in": "r²SCAN", "starting_structure": "a measured one from the Crystallography Open Database"}, "ground_state": {"method": "r²SCAN", "program": "our DFT code", "energy_above_hull_meV_per_atom": 0, "magnetic_order_without_4f_moments": "none"}, "run_times": {"this_property": ["Our DFT code, r²SCAN single point with Bader charges (6 atoms, 1,008 k-points): 39 s on 4 vCPUs (Intel Xeon)."]}}